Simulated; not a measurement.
{"formula": "BaAs2F8", "space_group": "C2/m", "property": "infrared spectrum", "method": {"name": "r²SCAN+rVV10, from the harmonic vibrations at Γ and the Born charges, with the response to a field in r²SCAN", "program": "dft", "known_error": "In our tests of r²SCAN on 200 measured infrared and Raman lines of 41 crystals, half of the frequencies were within 1.6% and nine in ten within 7%, soft ones worst, but no intensity was compared with a measurement."}, "notes": ["By symmetry, the optical modes are 9Ag + 6Bg, seen in Raman spectra alone; and 6Au + 9Bu, seen in infrared spectra alone.", "Only a few kinds of bond are examined in naming a mode's motion, so it may also stretch others.", "The lines are at their harmonic, transverse frequencies, and a negative one is imaginary. Stability away from Γ wasn't calculated. Intensities are areas, averaged over directions and for a mole of the formula as it's written. A relative one has the largest as 100, and is null where symmetry forbids the line. Brackets give the direction of the field that is absorbed. Only the main shares of the kinetic energy are given.", "The remaining notes are on the crystal's structure and ground state.", "The gap of a halide in r²SCAN+rVV10 is typically 25 to 35% too narrow, by our tests."], "caution": "Some of these results are doubtful; see the notes after them.", "structure": {"cell": {"a": 9.355, "b": 5.044, "c": 6.855, "beta": 97.24}, "sites": [["Ba", "2a", 0, 0, 0], ["As", "4i", 0.3346, 0, 0.3576], ["F", "4i", 0.1374, 0, 0.4109], ["F", "4i", 0.5064, 0, 0.7986], ["F", "8j", 0.2291, 0.2476, 0.8104]], "relaxed_in": "r²SCAN+rVV10", "starting_structure": "a calculated one from the Alexandria database"}, "values": {"infrared_active_lines": 15, "strongest_line_cm-1": 290, "its_intensity_km_per_mol": 1201, "total_intensity_km_per_mol": 2904, "highest_polar_longitudinal_frequency_cm-1": 682, "lines": [{"frequency_cm-1": -8, "symmetry": "Au (∥ b)", "relative_intensity": 0, "raman_active": false, "kinetic_energy": "F 92%", "motion": "turns AsF₄ groups"}, {"frequency_cm-1": 52, "symmetry": "Bg", "relative_intensity": null, "raman_active": true, "kinetic_energy": "F 60%, As 40%", "motion": "shifts AsF₄ groups"}, {"frequency_cm-1": 66, "symmetry": "Bg", "relative_intensity": null, "raman_active": true, "kinetic_energy": "F 96%", "motion": "turns AsF₄ groups"}, {"frequency_cm-1": 69, "symmetry": "Au (∥ b)", "relative_intensity": 6, "raman_active": false, "kinetic_energy": "Ba 65%, F 21%"}, {"frequency_cm-1": 71, "symmetry": "Bu (⊥ b)", "relative_intensity": 5, "raman_active": false, "kinetic_energy": "F 65%, Ba 27%", "motion": "turns AsF₄ groups"}, {"frequency_cm-1": 76, "symmetry": "Ag", "relative_intensity": null, "raman_active": true, "kinetic_energy": "F 62%, As 38%", "motion": "shifts AsF₄ groups"}, {"frequency_cm-1": 82, "symmetry": "Au (∥ b)", "relative_intensity": 0, "raman_active": false, "kinetic_energy": "F 95%", "motion": "turns AsF₄ groups"}, {"frequency_cm-1": 93, "symmetry": "Bu (⊥ b)", "relative_intensity": 8, "raman_active": false, "kinetic_energy": "Ba 65%, F 24%"}, {"frequency_cm-1": 117, "symmetry": "Ag", "relative_intensity": null, "raman_active": true, "kinetic_energy": "F 77%, As 23%"}, {"frequency_cm-1": 118, "symmetry": "Bu (⊥ b)", "relative_intensity": 7, "raman_active": false, "kinetic_energy": "F 47%, Ba 44%"}, {"frequency_cm-1": 143, "symmetry": "Bg", "relative_intensity": null, "raman_active": true, "kinetic_energy": "F 88%", "motion": "turns AsF₄ groups"}, {"frequency_cm-1": 144, "symmetry": "Ag", "relative_intensity": null, "raman_active": true, "kinetic_energy": "F 51%, As 49%", "motion": "shifts AsF₄ groups"}, {"frequency_cm-1": 214, "symmetry": "Bg", "relative_intensity": null, "raman_active": true, "kinetic_energy": "F 74%, As 26%", "motion": "bends AsF₄ groups"}, {"frequency_cm-1": 217, "symmetry": "Bu (⊥ b)", "relative_intensity": 1, "raman_active": false, "kinetic_energy": "F 96%", "motion": "bends AsF₄ groups"}, {"frequency_cm-1": 218, "symmetry": "Ag", "relative_intensity": null, "raman_active": true, "kinetic_energy": "F 91%", "motion": "bends AsF₄ groups"}, {"frequency_cm-1": 230, "symmetry": "Au (∥ b)", "relative_intensity": 15, "raman_active": false, "kinetic_energy": "F 77%, As 23%", "motion": "bends AsF₄ groups"}, {"frequency_cm-1": 290, "symmetry": "Bu (⊥ b)", "relative_intensity": 100, "raman_active": false, "kinetic_energy": "F 51%, As 49%", "motion": "stretches As–F antisymmetrically"}, {"frequency_cm-1": 336, "symmetry": "Ag", "relative_intensity": null, "raman_active": true, "kinetic_energy": "F 59%, As 41%"}, {"frequency_cm-1": 339, "symmetry": "Au (∥ b)", "relative_intensity": 0, "raman_active": false, "kinetic_energy": "F 100%", "motion": "bends AsF₄ groups"}, {"frequency_cm-1": 341, "symmetry": "Bu (⊥ b)", "relative_intensity": 19, "raman_active": false, "kinetic_energy": "F 67%, As 33%", "motion": "bends AsF₄ groups"}, {"frequency_cm-1": 344, "symmetry": "Bg", "relative_intensity": null, "raman_active": true, "kinetic_energy": "F 100%", "motion": "bends AsF₄ groups"}, {"frequency_cm-1": 372, "symmetry": "Ag", "relative_intensity": null, "raman_active": true, "kinetic_energy": "F 83%, As 17%", "motion": "bends AsF₄ groups"}, {"frequency_cm-1": 392, "symmetry": "Bu (⊥ b)", "relative_intensity": 9, "raman_active": false, "kinetic_energy": "F 100%", "motion": "bends AsF₄ groups"}, {"frequency_cm-1": 401, "symmetry": "Ag", "relative_intensity": null, "raman_active": true, "kinetic_energy": "F 96%", "motion": "stretches As–F antisymmetrically"}, {"frequency_cm-1": 404, "symmetry": "Bu (⊥ b)", "relative_intensity": 0, "raman_active": false, "kinetic_energy": "F 99%", "motion": "stretches As–F"}, {"frequency_cm-1": 419, "symmetry": "Ag", "relative_intensity": null, "raman_active": true, "kinetic_energy": "F 98%", "motion": "stretches As–F"}, {"frequency_cm-1": 558, "symmetry": "Au (∥ b)", "relative_intensity": 40, "raman_active": false, "kinetic_energy": "F 80%, As 20%", "motion": "stretches As–F antisymmetrically"}, {"frequency_cm-1": 587, "symmetry": "Bg", "relative_intensity": null, "raman_active": true, "kinetic_energy": "F 81%, As 19%", "motion": "stretches As–F antisymmetrically"}, {"frequency_cm-1": 642, "symmetry": "Bu (⊥ b)", "relative_intensity": 31, "raman_active": false, "kinetic_energy": "F 83%, As 17%", "motion": "stretches As–F"}, {"frequency_cm-1": 677, "symmetry": "Ag", "relative_intensity": null, "raman_active": true, "kinetic_energy": "F 81%, As 19%", "motion": "stretches As–F"}]}, "ground_state": {"method": "r²SCAN+rVV10", "program": "dft", "energy_above_hull_meV_per_atom": 36, "magnetic_order": "none"}, "notes_on_the_results": {"notes": ["The Born charges, as means over directions and each element's atoms, are 2.72 for Ba, 3.13 for As and −1.12 for F. A line's dipole needn't follow from the mean Born charges, since their principal values run from 2.62 to 4.10 for As and from −2.07 to −0.53 for F.", "The lowest vibration at Γ, at 8i cm⁻¹, is too near zero to tell whether the crystal would distort."]}, "run_times": {"this_property": ["r²SCAN+rVV10 finite-difference Γ-point phonons with their ground state (11 atoms, 60 k-points): 48 s on 16 vCPUs (Intel Xeon).", "r²SCAN DFPT permittivity and Born charges with their ground state (11 atoms, 60 k-points, further k-points of its own for the field's response): 10 s on 16 vCPUs (AMD EPYC).", "Together these used 15 vCPU-minutes."]}}